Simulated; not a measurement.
{"formula": "K2Cu2MnCl6", "space_group": "C2/m", "property": "effective masses", "method": {"name": "r²SCAN+U+rVV10 without spin–orbit coupling or phonons, as the bare bands' conductivity masses, averaged over each edge's carriers at 300 K", "program": "The DFT code and BoltzTraP2 26.3.1"}, "notes": ["A carrier's mass is the harmonic mean over directions.", "The distance to the next band is the least at one k-point, among the states within 0.1 eV of the edge.", "The moments are held in their order, which a real crystal may have lost at 300 K. Another order, even of nearly the same energy, can halve or double a heavy mass.", "These masses can depend strongly on the U, and with the same U two codes differed by a quarter in one of our tests. Real carriers in such a crystal may hop as small polarons, which are left out.", "The remaining notes are on the crystal's structure and ground state.", "r²SCAN binds monovalent Cu in halides too weakly against divalent Cu and the metal, by 0.3 to 0.5 eV for each Cu atom in our tests against measurement. So it makes the real CuCl, CuBr and CuI unstable, and halides with less Cu too stable.", "In our tests on five chlorides and bromides, the gap in r²SCAN with a U was up to 1.5 eV too narrow.", "r²SCAN+U+rVV10 can choose the wrong magnetic order, or give one to a crystal that really has none."], "caution": "Some of these results are doubtful; see the notes after them.", "structure": {"cell": {"a": 12.369, "b": 7.076, "c": 7.114, "beta": 121.31}, "sites": [["K", "4i", 0.2341, 0, 0.7043], ["Cu", "4i", 0.4438, 0, 0.2867], ["Mn", "2a", 0, 0, 0], ["Cl", "4i", 0.2364, 0, 0.1413], ["Cl", "8j", 0.0501, 0.2427, 0.2943]], "relaxed_in": "r²SCAN+U+rVV10 (U = 1.7 eV on Mn)", "starting_structure": "a calculated one from the Alexandria database"}, "values": {"electron_mass_mₑ": 0.52, "electron_masses_by_direction_mₑ": {"along b": 0.39, "at 7° from c": 0.58, "at 7° from the normal to the bc plane": 0.64}, "electron_density_of_states_mass_mₑ": 0.51, "effective_density_of_conduction_states_at_300_K_per_cm3": 9.1e+18, "distance_to_the_next_conduction_band_of_its_spin_eV": 0.65, "hole_mass_mₑ": 3.8, "hole_masses_by_direction_mₑ": {"along b": 1.8, "at 11° from a": 5.1, "at 11° from the normal to the ab plane": 24}, "hole_density_of_states_mass_mₑ": 5.0, "effective_density_of_valence_states_at_300_K_per_cm3": 2.8e+20, "distance_to_the_next_valence_band_of_its_spin_eV": 0.01}, "ground_state": {"method": "r²SCAN+U+rVV10", "program": "dft", "energy_above_hull_meV_per_atom": 50, "magnetic_order": "antiferromagnetic"}, "notes_on_the_results": {"notes": ["The magnetic cell is twice as large as the crystal's primitive cell. That folds the bands, so the next band can be the same one, brought from another wavevector."], "on_the_method": {"known_error": "We have no test on magnets or on bands as narrow as its holes', whose masses depend strongly on the functional and the U, and whose real carriers often hop as small polarons."}}, "run_times": {"this_property": ["r²SCAN+U+rVV10 single point with band energies, 7 runs (22 atoms, 72 k-points, spin-polarised): from 32 s (bands at 1 k-point) to 2.3 min (bands at 268 k-points) on 16 vCPUs (Intel Xeon), summing to 11 min.", "BoltzTraP2, band interpolation and Boltzmann transport (22 atoms, 18 bands, 620 irreducible k-points): 42 s on 4 vCPUs (AMD EPYC).", "Together these used 3.0 vCPU-hours."]}}